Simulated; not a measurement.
{"subject": "Diffusion of one Cu adatom on one layer of pseudomorphic Pd on Ru(0001)", "series": ["Adatoms on one layer of pseudomorphic Pd on Ru(0001), in which the adatom changes", "Cu adatoms on Ru(0001), with a pseudomorphic cap beneath them, in which the cap changes"], "substrate": "The cell has Pd₁₆Ru₄₈ and one adatom, in 10.79 × 10.79 Å at 60°, and is 21.9 Å high. It was cut from the hcp crystal (a = 2.697 Å in r²SCAN+rVV10, and r²SCAN+rVV10's c/a of 1.577), with close-packed rows along x, and its lowest 32 atoms are held. The added element's arrangement is a chosen model, begun on the sites that continue the metal's own stacking, and wasn't compared with others, such as mixed, clustered or misfitted ones. The clean slab was relaxed in each semilocal method, also from one random shake, which found nothing lower by over 0.02 eV. No other reconstruction was tried, whatever the real face does.", "method": {"r²SCAN+rVV10": "Plane-wave PAW in the DFT code, with a cutoff of 450 eV (the middle of a smooth one), 3 × 3 k-points centred on Γ, Gaussian smearing of 0.15 eV extrapolated to zero, and a dipole correction. Sites and saddles were run without spin, unless a test of each found a lower magnetic state. Each site and saddle is converged to 0.03 eV/Å on DFT's own forces, and each saddle's DFT curvature along its path is negative or nearly zero, unless a doubt says otherwise. Forces had an SCF tolerance of 1e-6 eV an atom, which is looser than the default. Each energy had the default, and the program's search for lower electronic states.", "PBEsol": "Converged in the same way at its own lattice constant (-0.2%), with a cutoff of 420 eV. Its points began at r²SCAN+rVV10's, and it had no search of its own for other sites or paths.", "RPBE": "Converged in the same way at its own lattice constant (+1.4%), with a cutoff of 420 eV. Its points began at r²SCAN+rVV10's, and it had no search of its own for other sites or paths.", "search": "The learned potential PET-MAD-S v1.6.0, corrected to this case's 12 r²SCAN+rVV10 points, proposed the structures. From 6 unlike places it found 2 sites and traced 1 path between sites, and 4 exchanges with one surface atom, of which DFT followed the lowest if it came within about 0.6 eV of the hops. Every energy here is DFT's, but which sites a saddle joins, and the stability of each point in other directions, rest on that corrected potential. An exchange that DFT didn't follow can still end far below the adatom's lowest site.", "left_out": "The energies have no zero-point or thermal part, and no spin–orbit coupling. The cell is neutral, and the surface has no defects but those named."}, "known_errors": ["No measurement on a strained, capped, alloyed or partly covered metal was compared. Against 87 measured barriers on flat faces, mostly of metals, r²SCAN+rVV10's median error is 26% (0.08 eV), more often too high than too low, which misses our mark of 20%. Between cases that share an adatom or a substrate and differ by over 0.1 eV, it has the right order in 169 of 186 pairs, with a mean error of 47% of the mean difference. The measurements have errors too, and those of different laboratories sometimes differ severalfold. On the 67 that all three have, the median errors are 25% in r²SCAN+rVV10, 26% in PBEsol and 19% in RPBE.", "Against 26 measured adsorption energies of metal atoms, nearly all on metals, r²SCAN+rVV10's median error is 26% (0.53 eV; always guessing the measured median gives 15%), and it binds too strongly in 21. That misses our mark of 10%.", "A harder search from other starts, begun on another potential, was made for 24 random cases of this sort. It changed none of 31 barriers by over 0.03 eV, and 2 more had a value in only one of the searches. Rearranged structures are only met by chance, and it met one over 0.1 eV below the usual search's lowest in 1 of those cases. In one its lowest site was 1.6 eV (20%) higher.", "In 15 random cases on flat metals, two more layers with a finer k-mesh and more vacuum changed barriers by a mean of 0.01 eV (2% of their mean size) and at most 0.03 eV, and adsorption energies by a mean of 0.04 eV (1% or less of their mean size) and at most 0.14 eV. In 1 case the larger cell gave no barrier. In one more the two cells' lowest sites were unlike structures, 2.8 eV apart.", "In 11 random cases on flat metals, a wider cell changed barriers by a mean of 0.01 eV (3% of their mean size) and at most 0.07 eV, and adsorption energies by a mean of 0.04 eV (1% of their mean size) and at most 0.11 eV. In one more the two cells' lowest sites were unlike structures, 1.1 eV apart."], "meanings": "An adsorption energy is from the clean slab and the free atom, and is negative where the atom binds. A barrier for hopping is the highest saddle on the lowest route that was found from the adatom's lowest site to a copy of it, less that site's energy. A structure counts as rearranged, and not as a site, if an atom of the slab has left its place, or if the adatom lies over 2 Å below where it would touch the slab from above (by covalent radii).", "energies_eV": {"barrier for hopping, in the easiest direction": {"r²SCAN+rVV10": 0.099, "PBEsol": 0.102, "RPBE": 0.08}, "adsorption energy": {"r²SCAN+rVV10": -3.133, "PBEsol": -3.087, "RPBE": -2.248}}, "agreement_between_methods": ["The barrier for hopping spans 0.022 eV among these 3 methods, or 23% of their mean size.", "The adsorption energy spans 0.885 eV among these 3 methods, or 31% of their mean size.", "They agree on the sign of each energy that more than one of them gives."], "rates_per_second": {"about": "At 25, 100, 250 and 400 °C, for crossing one copy of that saddle from the site that its barrier counts from, by transition-state theory with no tunnelling or recrossing. Every method takes r²SCAN+rVV10's prefactors, which treat the adatom alone, on a held slab, as a quantum harmonic oscillator. The prefactors haven't been checked against measurements, and an error of 0.1 eV in a barrier changes a rate 49-fold at 25 °C and 5.6-fold at 400 °C.", "hopping, in the easiest direction": {"prefactor": "2.0e12, 2.0e12, 2.0e12, 2.0e12 (from vibrations of 2.7, 2.7 and 5.8 THz at the site, and 3.6 and 5.9 THz across the saddle)", "note": "The barrier is under 3 kT from 100 °C in RPBE, and from 250 °C in r²SCAN+rVV10 and PBEsol. The motion is then no longer by separate hops, and the rate is only a scale.", "r²SCAN+rVV10": "4.3e10, 9.2e10, 2.2e11, 3.6e11", "PBEsol": "3.8e10, 8.4e10, 2.1e11, 3.5e11", "RPBE": "8.9e10, 1.7e11, 3.4e11, 5.1e11", "fastest_over_slowest": "2.4, 2, 1.6, 1.5"}}, "routes_in_r²SCAN+rVV10": {"barrier for hopping, in the easiest direction": "Routes of this height span the whole plane. On the corrected potential one of them has 2 moves, of 1.6 and 1.6 Å, and advances by (-1.4, 2.3) Å."}, "sites_and_saddles_in_r²SCAN+rVV10": {"lowest site": {"place": "an fcc hollow (above no atom of the second layer)", "nearest_neighbours_A": "1 Pd at 2.47, 2 Pd at 2.48", "height_over_the_clean_slab's_outermost_atom_A": 1.9, "most_displaced_atom_of_the_slab": "Pd, by 0.02 Å", "adatom's_Bader_charge_e": 0.22, "adatom's_Hirshfeld_moment_muB": 0.0, "change_in_the_work_function_eV": -0.34, "atoms_around_the_adatom_A": "Cu 0.00 0.00 0.00; Pd 1.37 0.79 -1.91; Pd 0.00 -1.58 -1.91; Pd -1.37 0.79 -1.91; Pd 2.69 -1.56 -1.89; Pd 0.00 3.11 -1.89; Pd -2.70 -1.56 -1.89"}, "saddle of the hop": {"energy_over_the_lowest_site_eV": 0.099, "place": "a bridge", "nearest_neighbours_A": "2 Pd at 2.41", "height_over_the_clean_slab's_outermost_atom_A": 1.91, "most_displaced_atom_of_the_slab": "Pd, by 0.07 Å", "adatom's_Bader_charge_e": 0.21, "adatom's_Hirshfeld_moment_muB": 0.0, "change_in_the_work_function_eV": -0.35, "adatom's_rough_share_of_the_motion_along_the_path": 0.97, "atoms_around_the_adatom_A": "Cu 0.00 0.00 0.00; Pd -0.70 -1.20 -1.97; Pd 0.69 1.21 -1.97; Pd 1.99 -1.15 -1.86; Pd -2.00 1.16 -1.86; Pd 0.67 -3.51 -1.90; Pd 3.37 1.18 -1.90; Pd -0.68 3.51 -1.90; Pd -3.38 -1.17 -1.90"}, "other site 1": {"energy_over_the_lowest_site_eV": 0.003, "place": "an hcp hollow (above an atom of the second layer)", "nearest_neighbours_A": "3 Pd at 2.48", "height_over_the_clean_slab's_outermost_atom_A": 1.9, "most_displaced_atom_of_the_slab": "Pd, by 0.02 Å", "adatom's_Bader_charge_e": 0.22, "adatom's_Hirshfeld_moment_muB": 0.0, "change_in_the_work_function_eV": -0.35, "atoms_around_the_adatom_A": "Cu 0.00 0.00 0.00; Pd -1.37 -0.79 -1.91; Pd 1.37 -0.79 -1.91; Pd 0.00 1.58 -1.91; Pd 0.00 -3.11 -1.88; Pd -2.70 1.56 -1.88; Pd 2.70 1.56 -1.88; Ru 0.00 0.00 -4.16"}}, "clean_surface": {"work_function_eV": {"r²SCAN+rVV10": 5.1, "PBEsol": 5.16, "RPBE": 4.85}, "top_layer's_d_band_centre_from_the_Fermi_level_eV": {"r²SCAN+rVV10": {"Pd": -2.31}}}, "free_atom": {"moment_muB": {"r²SCAN+rVV10": 1.0, "PBEsol": 1.0, "RPBE": 1.0}}, "run_times": ["r²SCAN+rVV10 relaxation of a bulk metal in the DFT code (2 atoms): 12 s on 8 vCPUs (AMD EPYC).", "r²SCAN+rVV10 relaxation of a clean slab (64 atoms): 347 s on 16 vCPUs (AMD EPYC).", "search for sites and paths on the learned potential PET-MAD-S v1.6.0 (65 atoms): 133 s on 8 vCPUs (Intel Xeon).", "r²SCAN+rVV10 single points that steer the search in the DFT code, 2 runs (65 atoms): 34 to 136 s each on 16 vCPUs (AMD EPYC).", "search for sites and paths on the learned potential PET-MAD-S v1.6.0, corrected to the DFT points so far, 2 runs (65 atoms): 124 to 127 s each on 8 vCPUs (AMD EPYC, Intel Xeon).", "r²SCAN+rVV10 points that settle a minimum, and its search for lower states, in the DFT code, 2 runs (65 atoms): 613 to 846 s each on 16 vCPUs (AMD EPYC, Intel Xeon).", "r²SCAN+rVV10 points that settle a saddle, and its search for lower states, in the DFT code (65 atoms): 454 s on 16 vCPUs (AMD EPYC).", "r²SCAN+rVV10 single point of a clean slab, with the search for lower states, in the DFT code (64 atoms): 440 s on 16 vCPUs (AMD EPYC).", "r²SCAN+rVV10 states of a free atom in the DFT code (1 atoms): 31 s on 8 vCPUs (AMD EPYC).", "r²SCAN+rVV10 single points for the adatom's vibrations in the DFT code, 2 runs (65 atoms): 205 to 381 s each on 16 vCPUs (AMD EPYC, Intel Xeon).", "PBEsol relaxation of a bulk metal in the DFT code (2 atoms): 8 s on 8 vCPUs (AMD EPYC).", "PBEsol relaxation of a clean slab, 2 runs (64 atoms): 16 to 189 s each on 16 vCPUs (AMD EPYC).", "PBEsol single point of a clean slab, with the search for lower states, in the DFT code (64 atoms): 183 s on 16 vCPUs (AMD EPYC).", "PBEsol states of a free atom in the DFT code (1 atoms): 11 s on 8 vCPUs (AMD EPYC).", "PBEsol points that settle a minimum, and its search for lower states, in the DFT code, 2 runs (65 atoms): 203 to 455 s each on 16 vCPUs (AMD EPYC, Intel Xeon).", "PBEsol points that settle a saddle, and its search for lower states, in the DFT code (65 atoms): 260 s on 16 vCPUs (AMD EPYC).", "RPBE relaxation of a bulk metal in the DFT code (2 atoms): 8 s on 8 vCPUs (AMD EPYC).", "RPBE relaxation of a clean slab, 2 runs (64 atoms): 16 to 186 s each on 16 vCPUs (AMD EPYC).", "RPBE single point of a clean slab, with the search for lower states, in the DFT code (64 atoms): 192 s on 16 vCPUs (AMD EPYC).", "RPBE states of a free atom in the DFT code (1 atoms): 11 s on 8 vCPUs (AMD EPYC).", "RPBE points that settle a minimum, and its search for lower states, in the DFT code, 2 runs (65 atoms): 228 to 525 s each on 16 vCPUs (AMD EPYC, Intel Xeon).", "RPBE points that settle a saddle, and its search for lower states, in the DFT code (65 atoms): 268 s on 16 vCPUs (AMD EPYC)."]}